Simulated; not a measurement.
{"material": "amorphous Hf₅₇Al₄₃ oxide", "nominal_atomic_percent": {"Al": 15.44, "Hf": 20.47, "O": 64.09}, "how_its_cells_were_made": "The learned potential PET-MAD-S 1.6 cooled 6 melts of about 103 atoms (starting temperature 3800 to 4400 K) at 84 to 97 K/ps, with its pressure corrected to DFT's, to 45% of their starting temperature, and then to 300 K in a few ps. VASP, in r²SCAN+rVV10 without spin, then relaxed each glass's atoms and volume at 0 K. Springs kept the hot anions from pairing. So fast a quench leaves more disorder than a real glass has, and the composition may really crystallise or unmix.", "cell": "Number 6 of 6. One cell's values scatter about the glass's.", "atoms_in_the_cell": {"Al": 16, "Hf": 21, "O": 66}, "structure": {"method": "A learned potential's quench, last relaxed in r²SCAN+rVV10 by our DFT code.", "cubic_cell_side_angstrom": 10.523, "positions_angstrom": {"Al": [[6.7, 7.82, 8.31], [1.34, 3.07, 9.83], [3.65, 0.99, 5.37], [3.01, 6.84, 2.87], [7.81, 8.86, 4.9], [0.62, 5.41, 1.42], [0.81, 0.92, 3.01], [4.92, 8.84, 6.15], [5.97, 0.31, 4.16], [9.23, 3.01, 0.96], [1.08, 6.21, 5.43], [2.92, 4.19, 4.61], [3.85, 4.73, 10.14], [7.31, 3.36, 4.69], [2.99, 2.9, 1.96], [5.43, 4.72, 2.55]], "Hf": [[8.96, 7.64, 10.33], [8.77, 2.45, 7.73], [6.67, 4.73, 9.56], [8.59, 6.51, 3.09], [9.56, 0.67, 5.22], [5.17, 2.94, 6.98], [3.01, 10.35, 8.35], [10.43, 4.0, 3.85], [6.41, 2.19, 1.33], [10.26, 8.23, 7.21], [0.58, 8.62, 3.54], [3.87, 6.05, 7.45], [0.75, 5.45, 8.45], [6.58, 0.11, 8.97], [7.91, 5.73, 6.53], [3.88, 10.45, 1.94], [5.97, 7.27, 1.1], [0.18, 0.21, 9.73], [2.94, 7.81, 10.35], [8.26, 10.23, 1.88], [1.63, 2.7, 6.91]], "O": [[10.44, 3.54, 8.08], [10.38, 10.21, 2.22], [0.12, 7.29, 9.19], [7.88, 0.12, 4.09], [2.1, 6.45, 1.36], [7.69, 7.08, 5.07], [8.57, 4.66, 4.59], [3.54, 8.32, 8.53], [6.05, 9.21, 4.85], [8.92, 0.74, 8.72], [7.76, 3.27, 10.52], [3.95, 3.87, 3.16], [2.23, 1.26, 2.16], [9.07, 8.49, 3.63], [2.56, 5.97, 4.32], [10.02, 6.06, 6.71], [4.88, 6.3, 10.2], [1.93, 6.36, 7.01], [10.24, 2.05, 3.78], [0.42, 4.65, 10.34], [8.97, 9.47, 6.18], [4.67, 0.33, 9.28], [7.66, 8.2, 1.73], [1.67, 1.47, 8.9], [4.09, 0.15, 3.86], [2.21, 3.92, 8.37], [8.04, 4.37, 8.1], [0.06, 6.18, 3.81], [6.22, 6.22, 7.83], [9.33, 9.55, 0.11], [5.45, 1.59, 5.37], [0.75, 8.01, 5.46], [4.44, 8.68, 0.98], [7.54, 6.21, 10.46], [8.26, 2.24, 5.73], [0.83, 10.41, 4.49], [8.43, 1.76, 1.95], [4.63, 6.4, 2.46], [2.52, 2.33, 4.94], [3.79, 4.35, 6.2], [9.95, 6.89, 1.43], [6.45, 4.22, 5.95], [3.58, 9.97, 6.35], [6.1, 0.23, 2.39], [3.48, 1.72, 7.15], [1.12, 4.28, 5.49], [4.48, 7.2, 6.07], [2.68, 5.98, 9.37], [7.09, 0.55, 0.26], [2.47, 8.56, 2.87], [0.05, 2.09, 0.21], [10.5, 1.54, 6.69], [5.41, 4.11, 0.78], [6.64, 1.99, 8.05], [2.06, 9.68, 10.36], [6.13, 9.21, 7.43], [6.49, 3.24, 3.14], [1.45, 3.98, 2.55], [6.89, 5.78, 2.43], [4.42, 1.78, 1.37], [8.41, 7.54, 8.0], [4.83, 4.18, 8.66], [0.79, 9.69, 8.04], [9.53, 4.44, 2.03], [6.82, 8.58, 9.85], [2.77, 3.51, 0.31]]}}, "density": {"method": "The volume that VASP's r²SCAN+rVV10 gave after the learned potential's quench.", "known_error": "It was 4% from the measured density (root mean square) in 45 oxide glasses and dense films.", "g_per_cm3": 7.46}, "thermal_conductivity": {"method": "Calculated by the harmonic theory of Allen and Feldman, in r²SCAN+rVV10 without spin, by our plane-wave PAW DFT code. That relaxed the cell's atoms again at its volume, to 0.003 eV/Å, and found its force constants by perturbation theory, at 500 eV and Γ. They were interpolated to 4×4×4 wavevectors, with the long-ranged forces of the Born charges. A mode's diffusivity sums its couplings to the others by the heat flux, and we gave that sum's delta function a Gaussian's standard deviation of 1.3 meV, which is four spacings of the lower half of the modes. The modes have Bose–Einstein statistics, and the structure is frozen at every temperature. Anharmonicity, the long free paths of sound waves, any electrons' heat and a film's interfaces are left out.", "known_error": "It usually reads low, and it failed its check on films. For about 55 bulk oxide glasses at room temperature, it gave a median 0.8 of the measured value, and 0.65 to 1.1 for eight in ten. About a quarter of those were measured as diffusivities, which we multiplied by our own heat capacities. For 19 oxide and nitride films the median was 0.8 too, but that range was 0.5 to 1.6, and it predicted the changes between one laboratory's films no better than assuming none. In–Zn and In–Ga–Zn oxides read 0.45 to 0.75, and no oxide of Hf or Zr could be checked. Other temperatures are nearly unchecked, and the cold values can be much lower still, as Si₃N₄'s was at 100 K.", "at_300_k_w_per_m_k": 0.899, "along_x_y_and_z_at_300_k_w_per_m_k": [0.933, 0.933, 0.829], "by_temperature_w_per_m_k": {"100 K": 0.371, "150 K": 0.552, "200 K": 0.701, "250 K": 0.814, "300 K": 0.899, "400 K": 1.01, "500 K": 1.07, "600 K": 1.11}}, "dielectric_response": {"method": "Perturbation theory in r²SCAN+rVV10 by our DFT code, on a shifted 2×2×2 mesh, with the ions' part from the harmonic modes at Γ. One soft mode can dominate that part in a cell.", "known_error": "These weren't themselves checked against measurements. In 356 oxide cells both constants were a median 2% above those of a method in VASP, whose static constant erred by about 25% against measured oxides. That one was 1.6 to 1.8 times too high for five of nine films with much La or Zr, and only 0.4 to 0.6 of the four highest measured constants, those of Nb₂O₅, SrTa₂O₆, LaLuO₃ and a bismuth borate.", "electronic_dielectric_constant": 3.89, "static_dielectric_constant": 18.5, "mean_born_charges_e": {"Al": 2.98, "Hf": 4.88, "O": -2.28}}, "run_times": ["r²SCAN+rVV10 relaxation, perturbation theory with a field and Allen–Feldman sums in our DFT code (103 atoms): 632 s on 16 vCPUs (AMD EPYC)."]}